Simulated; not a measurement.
{"formula": "InCl2", "space_group": "Pnna", "property": "spin–orbit splittings at the band edges", "method": {"name": "r²SCAN with spin–orbit coupling", "program": "dft", "known_error": "In our tests on 11 semiconductors with no atom heavier than tellurium, r²SCAN's split-off energies were typically 5% under the measured ones (in Carrier and Wei, arXiv:cond-mat/0403409), while its gaps are usually too narrow, and its spin splittings have had only one test against measurement (Sakano et al., arXiv:1205.3005)."}, "notes": ["The bands, and so the gap, were made self-consistent with spin–orbit coupling, with no atom moved.", "The crystal has an inversion, which with time reversal keeps every level twofold, so no band's spins are split.", "The remaining notes are on the crystal's structure and ground state.", "The gap of a halide in r²SCAN+rVV10 is typically 25 to 35% too narrow, by our tests."], "values": {"r²SCAN_gap_without_the_coupling_eV": 2.8, "r²SCAN_gap_with_the_coupling_eV": 2.8, "valence_top_at": "Γ", "conduction_bottom_at": "Γ", "valence_spin_splitting_meV": 0, "valence_spin_splitting_coefficient_α_eV_Å": 0, "conduction_spin_splitting_meV": 0, "conduction_spin_splitting_coefficient_α_eV_Å": 0}, "structure": {"cell": {"a": 7.658, "b": 9.663, "c": 9.77}, "sites": [["In", "4c", 0.25, 0, 0.1863], ["In", "4d", 0.6879, 0.25, 0.25], ["Cl", "8e", 0.002, 0.0525, 0.323], ["Cl", "8e", 0.1525, 0.688, 0.4517]], "relaxed_in": "r²SCAN+rVV10", "starting_structure": "a calculated one from the Materials Project"}, "ground_state": {"method": "r²SCAN+rVV10", "program": "dft", "energy_above_hull_meV_per_atom": 54, "magnetic_order": "none"}, "notes_on_the_results": {"notes": ["Without the coupling, neither edge is a threefold level that lies clear of the other bands, so no split-off energy is given.", "The remaining notes are on the crystal's structure and ground state.", "Another structure of this formula, one built by analogy with a form of TlCl₂, in space group I4_1/a, lies 9 meV per atom below the crystal."]}, "run_times": {"this_property": ["r²SCAN single point (24 atoms, 3×3×3 k-mesh): 36 s on 4 vCPUs (Intel Xeon).", "r²SCAN single point (24 atoms, 54 k-points): 7 s on 16 vCPUs (Intel Xeon).", "r²SCAN single point with band energies (24 atoms, 3×3×3 k-mesh, bands at 47 k-points): 19 s on 16 vCPUs (Intel Xeon).", "r²SCAN single point with band energies (24 atoms, 3×3×3 k-mesh, bands at 4 k-points): 36 s on 4 vCPUs (Intel Xeon).", "r²SCAN+SOC single point with band energies (24 atoms, 3×3×3 k-mesh, with a search for the band edges over many further k-points): 28 s on 16 vCPUs (Intel Xeon).", "Together these used 19 vCPU-minutes."]}}